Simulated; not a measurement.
{"film": "amorphous InGaZnO₄ of low density (4.75 g/cm³)", "defect": "one H in an oxygen vacancy", "method": "Plane-wave PAW DFT in VASP 6.6.1, with the potentials In_d, Ga_d_GW, Zn, O and H, at 450 eV, in a periodic amorphous cell of about 72 metal atoms, made self-consistent at the one k-point (¼, ¼, ¼). Each run begins with a rough one in PBEsol, which in a charged cell gives a BRMIX warning, as it starts from neutral atoms. Every run is a single point at a structure that r²SCAN relaxed in our DFT code, in a cell that a learned potential had quenched. A defect's structure is a minimum from a search about one site. It needn't be the lowest there, nor its charge the stable one. The cell has one defect for about 100 O, and a uniform background cancels any charge. Its O are matched to the perfect film's by the least movement, which also names any vacant site, and a distance from the defect is from the nearest of that site and its H. r²SCAN and LAK are meta-GGAs, and HSE06 is a screened hybrid. A quadrupole coupling, as NMR sees it, is C_Q = eQV_zz/h, where V_zz is the largest principal value in size of the electric field gradient at the nucleus, with the atoms at rest and no spin. η is that tensor's asymmetry, from 0 to 1, and near 1 the sign of C_Q means little. Q is 2.85783 for ²H, −25.58 for ¹⁷O, 772 for ¹¹⁵In, 107 for ⁷¹Ga and 122 for ⁶⁷Zn, in mb (Pyykkö, Mol. Phys. 116, 1328, 2018), the last good to 8%. The cores are frozen, so their polarisation is left out. The atoms described are any H, any hydroxyl's O, the nearest metal to any H on metal and, where electrons are trapped, the nearby metal or pair of metals whose spheres gain most s electrons in r²SCAN. Beside an H, those must also match the metals that hold the electrons in our DFT code. If that leaves no O or no metal, the most changed one is added, which is that within 4 Å whose 1s level the defect moves most, up or down. In, Ga and Zn count as bonded to O within 2.65, 2.35 and 2.5 Å, and to H within 2.45, 2.2 and 2.25, and H to O within 1.3.", "film's_making": "The film is modelled by 8 cubic, periodic and stoichiometric cells of 168 atoms, with no surface and no hydrogen of their own. A learned potential cooled each from a melt, at 10 K/ps from 1,900 to 700 K, in a swollen box that it then released, which left it less dense, with wider voids. r²SCAN relaxed the cells to zero pressure, though a cube keeps a shear stress of about 1 GPa, and aged them: it put a vacancy (neutral, and +2) or a proton at each O, or a hydride beside each metal atom, relaxed, undid that and relaxed again, and kept any form that was over 0.04 eV lower with no O–O or metal–metal bond. A wider search can still find lower ones. A sputtered or ALD film isn't made so, and its structure may differ.", "known_errors": "Against PySCF's r²SCAN with all electrons in 11 small molecules, the gradients at In, Ga and Zn were on average 10 to 12% too small with the usual potentials, and 2 to 4% with semicore ones, which free the next s and p shells. With either they were about 4% too small at O, and 3% too large at H. In four cells of amorphous InGaZnO₄, semicore potentials raised In's by 10%, Ga's by 9% and Zn's by 4%. No value here is corrected for that. In five defects' cells with the usual potentials, a cutoff of 600 eV or four k-points moved an element's in r²SCAN by under 1% on average. No larger cell was tried, and no second code has repeated a film.", "lab_check": "Against seven measured couplings of Zn, Ga and O in crystalline oxides and hydroxides, r²SCAN's median miss was 20%, which misses our bar of 15%, LAK's 20% and HSE06's 18%. r²SCAN's were 20 to 26% too small at three Ga, 43% at the one Zn, and up to 17% too large at three O. With semicore potentials, which we tried afterwards, its median miss was 18%. We found none at In or H, or in a film.", "series": "Quadrupole couplings: single H atoms in oxygen vacancies in amorphous InGaZnO₄ of low density (4.75 g/cm³)", "cell": {"name": "cell 4, site 149", "atoms_with_no_defect": "In24 Ga24 Zn24 O96", "side_Å": 13.71, "film's_density_g/cm³": 4.75}, "charge": "+1", "hydrogen_is": "H on metal", "metals_about_the_vacant_site_in_the_perfect_film": "Ga2Zn", "atoms_within_4_Å_of_the_defect_or_described_below,_by_their_numbers_in_this_cell,_xyz_in_Å": "the vacant site: 3.43 -1.22 -1.95; H 167: 0.00 0.00 0.00; Ga 35: 1.31 -0.51 -0.81; Zn 62: 2.66 -1.26 -3.84; In 11: -1.28 -1.84 -0.23; O 142: 1.50 0.20 -2.46; Zn 61: 1.59 0.59 1.91; O 110: 2.70 -3.29 -3.34; O 111: 2.57 -0.30 0.52; O 107: 0.65 -2.27 -1.25; O 124: 3.87 0.13 -4.27; O 85: -2.40 -0.75 1.14; O 160: -1.69 -0.64 -2.24; O 133: 0.14 -0.36 2.92; Ga 31: -1.60 0.14 2.59; O 154: 6.44 -1.03 -2.63; O 73: 0.56 3.02 -0.65; Zn 70: 0.80 2.07 -2.25; O 104: 5.38 -2.21 0.34; Ga 41: 6.52 -1.41 -0.81; O 127: -0.35 -3.19 1.05; O 130: -1.78 1.93 2.14; In 14: -0.26 3.15 1.28; Zn 53: -0.25 -0.07 -3.52; O 138: -1.06 1.87 -2.85; O 143: 1.31 2.40 2.32; In 17: 4.10 -1.22 1.58; In 9: 5.80 -0.55 -4.67; O 101: 0.84 -1.56 -4.54; Zn 57: 1.36 -3.44 0.27; Ga 25: -2.67 1.09 -2.34; O 113: -3.23 1.83 -0.74; In 22: 0.33 -3.11 -3.23; O 96: 5.03 -2.43 -5.24; Ga 40: 2.44 -4.95 -2.36; O 75: 2.44 -4.79 -0.57; Zn 66: 3.29 1.92 -4.38", "about_this_form": ["A wider search in r²SCAN has since found a lower form at this site and charge.", "The film doesn't go back once this defect is undone, so its changes include a lasting rearrangement."], "nuclei": [{"nucleus": "²H of atom 167", "is": "an H on metal", "neighbours_(and_how_many_O_each_metal_has)": "Ga at 1.63 Å (3 O), In at 2.25 Å (5 O); nearest O at 2.64 and 2.67 Å", "C_Q_MHz": {"r²SCAN": 0.053, "LAK": 0.056, "HSE06": 0.054}, "η": {"r²SCAN": 0.35, "LAK": 0.35, "HSE06": 0.36}}, {"nucleus": "¹⁷O of atom 85", "is": "the most changed O within 4 Å", "neighbours_(and_how_many_O_each_metal_has)": "Ga at 1.88 Å (4 O), In at 2.07 Å (5 O), In at 2.12 Å (5 O)", "from_the_defect_Å": 2.76, "in_the_perfect_film": "Ga at 1.91 Å (4 O), In at 2.07 Å (4 O), In at 2.12 Å (5 O)", "moved_from_there_Å": 0.28, "in_the_perfect_film_in_r²SCAN": {"C_Q_MHz": 5.95, "η": 0.14}, "C_Q_MHz": {"r²SCAN": 5.46, "LAK": 4.98, "HSE06": 5.7}, "η": {"r²SCAN": 0.46, "LAK": 0.52, "HSE06": 0.44}}, {"nucleus": "⁷¹Ga of atom 35", "is": "the nearest metal to an H on metal", "neighbours": "O at 1.81, 1.84 and 1.92 Å; H at 1.63 Å; nearest metal Zn at 2.95 Å", "from_the_defect_Å": 1.63, "in_the_perfect_film": "O at 1.79, 1.82, 1.85 and 1.95 Å; nearest metal Zn at 3.12 Å", "moved_from_there_Å": 0.68, "in_the_perfect_film_in_r²SCAN": {"C_Q_MHz": -20.6, "η": 0.73}, "C_Q_MHz": {"r²SCAN": -19.5, "LAK": -19.5, "HSE06": -20.4}, "η": {"r²SCAN": 0.8, "LAK": 0.82, "HSE06": 0.8}}], "other_atoms_within_4_Å": {"columns": "the atom (and its neighbours), its distance from the defect in Å, C_Q in MHz in the perfect film in r²SCAN, the same here in r²SCAN, LAK and HSE06, and η here in r²SCAN", "rows": ["Zn 62 (4 O) 2.04 25.6 -32.0 -32.2 -33.4 0.79", "In 11 (5 O and 1 H, was 5 O) 2.25 -227 147 145 154 0.78", "O 142 (GaZn3, was GaZn2) 2.44 -4.74 3.16 2.99 3.23 0.64", "Zn 61 (4 O) 2.56 35.1 29.7 29.8 30.0 0.73", "O 110 (In2GaZn) 2.59 4.56 4.46 3.97 4.71 0.36", "O 111 (InGaZn) 2.64 5.86 5.40 5.03 5.58 0.81", "O 107 (In2GaZn) 2.67 3.15 -3.14 -3.06 -3.24 0.27", "O 124 (InZn2) 2.72 5.26 5.48 4.88 5.69 0.04", "O 160 (InGa2Zn) 2.88 2.57 1.15 1.09 1.23 0.16", "O 133 (Ga2Zn) 2.95 4.11 4.62 4.28 4.80 0.88", "Ga 31 (4 O) 3.05 -15.6 -9.7 -9.6 -10.0 0.69", "O 154 (In2GaZn) 3.10 2.47 3.32 3.04 3.48 0.96", "O 73 (In2Zn) 3.14 5.61 6.03 5.48 6.31 0.60", "Zn 70 (4 O) 3.16 -5.7 -15.5 -15.7 -16.0 0.93", "O 104 (In2Ga, was In2GaZn) 3.17 2.88 4.30 3.92 4.53 0.29", "Ga 41 (4 O) 3.30 19.4 18.1 18.0 18.8 0.82", "O 127 (In2Zn) 3.38 5.07 5.17 4.59 5.47 0.46", "O 130 (InGaZn) 3.39 5.52 5.73 5.21 5.96 0.42", "In 14 (5 O) 3.41 235 256 251 268 0.47", "Zn 53 (5 O, was 4 O) 3.53 33.1 18.4 18.7 18.6 0.66", "O 138 (GaZn3, was GaZn2) 3.57 4.68 3.73 3.52 3.81 0.98", "O 143 (In2Zn) 3.59 5.38 5.49 5.03 5.74 0.57", "In 17 (5 O) 3.60 -175 88 86 92 0.61", "In 9 (5 O) 3.67 279 308 304 327 0.39", "O 101 (InZn3) 3.67 2.59 -3.07 -2.91 -3.24 0.78", "Zn 57 (4 O) 3.71 -31.1 -28.3 -28.3 -29.4 0.92", "Ga 25 (5 O, was 4 O) 3.71 -23.2 -20.8 -20.9 -21.6 0.95", "O 113 (InGaZn) 3.79 4.28 3.67 3.41 3.79 0.53", "In 22 (5 O) 3.85 353 209 205 224 0.80", "O 96 (In2Ga) 3.85 4.73 4.57 4.16 4.79 0.29", "Ga 40 (4 O) 3.88 24.1 21.2 21.2 22.1 0.98", "O 75 (GaZn2) 3.96 4.83 4.92 4.51 5.10 0.83", "Zn 66 (3 O) 3.97 48.4 49.3 50.3 50.1 0.30"]}, "run_times": ["r²SCAN ground state, with core levels and field gradients, in VASP, 2 runs (168 atoms): 566 to 990 s each on 16 vCPUs (Intel Xeon).", "LAK ground state, with core levels and field gradients, in VASP (168 atoms): 916 s on 16 vCPUs (AMD EPYC).", "HSE06 ground state, with core levels and field gradients, in VASP (168 atoms): 3,017 s on 16 vCPUs (AMD EPYC)."]}